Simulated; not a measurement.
{"formula": "TlCrP2O7", "space_group": "P2_1/c", "property": "lattice thermal conductivity", "of": {"temperature_K": 600}, "method": {"name": "the phonons' Boltzmann equation with three-phonon, four-phonon and isotope scattering but none by spins, and wave-like tunnelling between branches, on forces from r²SCAN+U", "program": "The DFT code, phono3py 4.13 and FourPhonon 1.3, with our own scripts for the force constants", "known_error": "In our test of r²SCAN near 300 K on 7 crystals with such strongly damped phonons, it was typically a factor of 1.4 from the measured value, and mostly too low. None of those was a metal or a magnet, or held hydrogen."}, "notes": ["The conductivity is a mean over directions, for the perfect lattice as it is at 0 K, whether or not that survives to this temperature.", "The force constants were fitted to the forces in 70 randomly displaced supercells, with Born charges found by perturbation theory with PBEsol+U, on the crystal as relaxed in that, with a U of 2.8 eV on Cr.", "The forces are those of the antiferromagnetic state that was calculated, at 0 K. Heat that the spins carry is left out, and so is their scattering of phonons. That scattering would lower the lattice's part, above all where the spins are disordered. In our test at 300 K, MnF₂, MnO and MnTe, and NiO and Fe₂O₃ with a U, came out at 0.7 to 1.4 times their measured conductivities, but Cr₂O₃ at 3.4 times.", "The strongest bonds set the cubic forces' share, which says little of a loosely held atom.", "The carriers' medians are weighted by the heat that each mode carries, and that of the free path needn't be the product of the other two. These medians follow whichever modes still carry the heat, so more scattering can raise them.", "Branches are counted from the lowest at each wavevector.", "The phonons' mesh has 125 wavevectors, and a listed mode's share of the heat is that of all its equivalent wavevectors together. The modes nearest Γ also stand for the longer waves that the mesh misses, so their shares, and those of the lowest frequencies, depend on the mesh. The four-phonon rates are sampled at random, so the lifetime and share of a mode that is scattered mostly that way can be far off.", "Tunnelling between branches is in the conductivity, and is left out of the shares of the heat and of the medians.", "The heat capacity and the diffusivity too are the vibrations' alone.", "Wavevectors q are in the reciprocal axes of the conventional cell.", "The vibrations are calculated without spin–orbit coupling, which can shift them with such heavy atoms.", "The remaining notes are on the crystal's structure and ground state.", "In our tests on oxides, the gap in r²SCAN with a U missed measured ones by 0.5 eV on average, and was about as often too wide as too narrow.", "r²SCAN+U can choose the wrong magnetic order, or give one to a crystal that really has none."], "caution": "Some of these results are doubtful; see the notes after them.", "structure": {"cell": {"a": 7.481, "b": 9.924, "c": 8.235, "beta": 106.01}, "sites": [["Tl", "4e", 0.181, 0.1857, 0.05], ["Cr", "4e", 0.2377, 0.6006, 0.2613], ["P", "4e", 0.1317, 0.5958, 0.8331], ["P", "4e", 0.4344, 0.633, 0.6891], ["O", "4e", 0.0078, 0.5022, 0.2758], ["O", "4e", 0.0868, 0.7368, 0.7575], ["O", "4e", 0.1446, 0.5895, 0.017], ["O", "4e", 0.3168, 0.6044, 0.5116], ["O", "4e", 0.3314, 0.5546, 0.811], ["O", "4e", 0.371, 0.0745, 0.7672], ["O", "4e", 0.4446, 0.7185, 0.2401]], "relaxed_in": "r²SCAN+U (U = 1 eV on Cr)", "starting_structure": "a measured one from the Crystallography Open Database"}, "values": {"conductivity_W_per_m_K": 1.1, "conductivity_by_axis_W_per_m_K": {"a": 1.0, "b": 1.0, "c": 1.3}, "isotopically_pure_conductivity_W_per_m_K": 1.1, "conductivity_in_100_nm_grains_W_per_m_K": 1.1, "conductivity_by_axis_within_one_100_nm_grain_W_per_m_K": {"a": 0.97, "b": 0.97, "c": 1.2}, "frequency_below_which_heat_is_carried_in_100_nm_grains_cm-1": {"50%": 124, "90%": 479}, "percent_of_heat_by_the_lowest_three_branches_in_100_nm_grains": 26, "lattice_thermal_diffusivity_mm2_per_s": 0.41, "isochoric_heat_capacity_MJ_per_m3_K": 2.68, "heat_carriers": {"median_free_path_nm": 0.97, "median_speed_km_per_s": 1.6, "median_lifetime_ps": 0.57, "percent_of_heat_capacity_that_carries_half_the_heat": 4.6}, "frequency_below_which_heat_is_carried_cm-1": {"50%": 111, "90%": 473}, "percent_of_heat_by_frequency_cm-1": {"0 to 100": 47, "100 to 200": 22, "200 to 300": 9, "300 to 400": 10, "400 to 500": 4, "500 to 600": 2, "600 to 700": 1, "over 700": 5}, "percent_of_heat_by_branch": {"1": 16, "2": 11, "3": 3, "4": 0, "5": 4, "6": 0, "7 to 132": 65}, "modes_that_carry_the_most_heat": [{"branch": 2, "at": "q = (0, 0, 1/5)", "equivalent_wavevectors": 2, "frequency_cm-1": 22, "speed_km_per_s": 2.2, "lifetime_ps": 18, "percent_of_heat": 4.2}, {"branch": 5, "at": "q = (1/5, 0, 0)", "equivalent_wavevectors": 2, "frequency_cm-1": 41, "speed_km_per_s": 3.2, "lifetime_ps": 7.4, "percent_of_heat": 3.9}, {"branch": 1, "at": "q = (1/5, 0, 0)", "equivalent_wavevectors": 2, "frequency_cm-1": 25, "speed_km_per_s": 2.0, "lifetime_ps": 16, "percent_of_heat": 3.1}, {"branch": 1, "at": "q = (1/5, 1/5, 0)", "equivalent_wavevectors": 4, "frequency_cm-1": 27, "speed_km_per_s": 1.6, "lifetime_ps": 12, "percent_of_heat": 2.7}, {"branch": 1, "at": "q = (0, 0, 1/5)", "equivalent_wavevectors": 2, "frequency_cm-1": 21, "speed_km_per_s": 2.2, "lifetime_ps": 12, "percent_of_heat": 2.7}, {"branch": 1, "at": "q = (0, 1/5, 0)", "equivalent_wavevectors": 2, "frequency_cm-1": 17, "speed_km_per_s": 2.4, "lifetime_ps": 13, "percent_of_heat": 2.6}, {"branch": 2, "at": "q = (0, 1/5, 0)", "equivalent_wavevectors": 2, "frequency_cm-1": 24, "speed_km_per_s": 2.8, "lifetime_ps": 8.9, "percent_of_heat": 2.5}, {"branch": 3, "at": "q = (0, 1/5, 0)", "equivalent_wavevectors": 2, "frequency_cm-1": 31, "speed_km_per_s": 3.0, "lifetime_ps": 7.3, "percent_of_heat": 2.4}], "heat_capacity_weighted_anharmonic_linewidth_percent_of_frequency": 6.2, "that_linewidth_without_four_phonon_scattering_percent": 3.5, "cubic_forces_at_classical_thermal_displacements_percent_of_harmonic": 18, "four_phonon_percent_of_heat_carrying_phonons_scattering": 26, "tunnelling_percent_of_conductivity": 58}, "ground_state": {"method": "r²SCAN+U", "program": "dft", "energy_above_hull_meV_per_atom": 0, "magnetic_order": "antiferromagnetic"}, "notes_on_the_results": {"notes": ["The conductivity would be 20% higher without four-phonon scattering, and unchanged in the relaxation-time approximation.", "Our own correction for the longest sound waves, which phono3py's mesh samples poorly, gives 5% of the conductivity.", "The grains' walls are taken to scatter every phonon. The conductivity in grains includes 0.64 W/(m K) of tunnelling, which was calculated again with the walls' scattering added to the modes' widths. The values by axis within one grain include tunnelling.", "Tunnelling isn't calculated again for the mean values without four-phonon scattering and with one isotope of each element, but is held at 0.64 W/(m K).", "By the fitted force constants, the lowest optical mode at Γ is 38 cm⁻¹, with 100% of its kinetic energy on Tl; and the lowest mode of the waves that double the cell, at q = (0, 1/2, 0), is 34 cm⁻¹, moving the atoms mostly along c, with 92% of its kinetic energy on Tl. Under 40 cm⁻¹ the fit can be off by tens of cm⁻¹, and can hide a weak instability. A mode can be low because its atoms are heavy, so these shares needn't show which atom is held most loosely.", "At 600 K its phonons are strongly damped. Heat then also shifts their frequencies, which is left out, and can change the value by a third or more.", "A separate calculation of its harmonic spectrum, by frozen waves, found no imaginary mode at its own wavevectors."]}, "run_times": {"this_property": ["Drawing of randomly displaced supercells: 6 s on 4 vCPUs (AMD EPYC).", "r²SCAN+U single point, 74 runs (spin-polarised): from 13 s (132 atoms, 1 k-point) to 2.0 min (220 atoms, 4 k-points) on 16 vCPUs, summing to 51 min.", "PBEsol+U single point (44 atoms, 20 k-points, spin-polarised): 16 s on 16 vCPUs (AMD EPYC).", "PBEsol+U relaxation, 2 runs (44 atoms, spin-polarised): 65 s (72 k-points, 2 steps) and 1.7 min (20 k-points, 8 steps) on 16 vCPUs.", "PBEsol+U single point with band energies, 2 runs (44 atoms, 72 k-points, spin-polarised): 56 s (bands at 30 k-points) and 1.7 min (bands at 70 k-points) on 16 vCPUs (AMD EPYC).", "PBEsol+U DFPT permittivity and Born charges with their ground state (44 atoms, 36 k-points, further k-points of its own for the field's response, spin-polarised): 2.4 min on 16 vCPUs (AMD EPYC).", "phono3py and FourPhonon, phonon Boltzmann transport with three-phonon scattering and randomly sampled four-phonon processes, after a fit of force constants to given forces (44 atoms, 125 three-phonon q-points): 18 min on 16 vCPUs (Intel Xeon).", "Together these used 20 vCPU-hours."]}}